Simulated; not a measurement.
{"formula": "C8H24Cl2N4", "space_group": "P2_1/c", "property": "relaxed structure and formation energy", "method": {"name": "r²SCAN+rVV10", "program": "dft", "known_error": "On molecular and organic crystals with hydrogen in our tests, none with a Hubbard U, it put 14 formation energies 0.1 eV per atom below their measured enthalpies, and made volumes 5% too small, on average. Its competing phases and elements may have used any of our builds. Put on one zero, their energies agreed within 0.13 meV per atom in nine of ten, but about one magnetic run in fifty ended in another state."}, "notes": ["The hull is built from a list of measured and predicted phases of these elements, in the same method. Most of those were relaxed by a learned potential and then loosely by DFT, which in a few left the potential's cell as it was.", "The formation energy leaves out zero-point energy, which matters with so much hydrogen, and in our tests those of compounds rich in N–H bonds lay 0.06 to 0.19 eV per atom below their measured enthalpies.", "The cohesive energy is relative to free atoms, and not to free molecules.", "An organic compound can lie far above the hull and still keep, since its bonds change only over high barriers.", "The groups are judged by their atoms' distances, and leave out bonds to metals.", "A label such as C1 counts that element's sites, in the structure's order.", "The formation energy is relative to graphite, H₂ molecules, N₂ molecules and Cl₂ molecules.", "Our list of phases has no other structure of this formula, so none was compared.", "In a crystal of molecules, the gap in r²SCAN+rVV10 was typically 35 to 45% narrower than by G₀W₀ in our tests."], "values": {"formation_energy_eV_per_atom": -0.297, "energy_above_hull_meV_per_atom": 87, "cohesive_energy_eV_per_atom": 3.97, "band_gap_eV": 5.68, "gap_is_direct": true, "least_direct_gap_eV": 5.68, "density_g_per_cm3": 1.27, "volume_Å3_per_atom": 8.52, "magnetic_order": "none", "covalent_groups_of_non_metals_per_formula_unit": {"C8H24N4": 1}, "dimensions_of_bonding": 0, "is_polar": false, "nearest_neighbours_Å": {"H–N": 1.02, "C–H": 1.09, "H–Cl": 2.09}, "neighbours": {"C1, C2 and C3": "2 H at 1.09 to 1.10 Å (107 to 108° apart), 1 N at 1.46 to 1.49 Å and 1 C at 1.52 to 1.53 Å (N–C–C 110 to 116°)", "C4": "2 H at 1.09 and 1.10 Å (107° apart) and 2 C at 1.52 and 1.53 Å (C–C–C 112°)", "H1, H2, H3, H4, H5, H6, H9 and H10": "1 C at 1.09 to 1.10 Å", "H7": "1 N at 1.02 Å, facing 1 Cl at 2.38 Å (N–H···Cl 160°)", "H8": "1 N at 1.07 Å, facing 1 N at 1.74 Å (N–H···N 168°)", "H11 and H12": "1 N at 1.04 Å, facing 1 Cl at 2.09 to 2.11 Å (N–H···Cl 169 to 176°)", "N1": "1 H at 1.02 Å and 2 C at 1.46 and 1.47 Å (C–N–C 115°)", "N2": "3 H (2 at 1.04 and 1 at 1.07 Å) and 1 C at 1.49 Å", "Cl": "2 H at 2.09 and 2.11 Å (122° apart)"}, "lowest_mixture_of_other_formulas": [{"formula": "CH4", "space_group": "I-43m", "share_of_atoms": 0.329, "formation_energy_eV_per_atom": -0.258, "structure_is_from": "the Materials Project"}, {"formula": "NH4Cl", "space_group": "P-43m", "share_of_atoms": 0.316, "formation_energy_eV_per_atom": -0.706, "structure_is_from": "the Materials Project"}, {"formula": "NH3", "space_group": "P2_13", "share_of_atoms": 0.21, "formation_energy_eV_per_atom": -0.365, "structure_is_from": "the Materials Project"}, {"formula": "C", "share_of_atoms": 0.145}], "energy_above_that_mixture_meV_per_atom": 87}, "measured": ["Measured at 100 K: a = 5.505 Å, b = 11.895 Å, c = 10.410 Å and β = 90.67° (New Journal of Chemistry, 2000; COD 7051341). The relaxed volume is 5.0% smaller. In the measured cell, the relaxed fractional coordinates put every atom but H within 0.10 Å of its measured place, and every H within 0.29 Å. A measured place of H is often rough, above all where it was found with X-rays, which hardly see H and put it too near the atom that it is bonded to.", "Measured: volume 8.97 Å³/atom (100 K, diffraction)."], "structure": {"cell": {"a": 5.333, "b": 11.637, "c": 10.431, "beta": 91.21}, "sites": [["C", "4e", 0, 0.018, 0.2029], ["C", "4e", 0.0686, 0.0096, 0.4376], ["C", "4e", 0.1352, 0.2252, 0.1945], ["C", "4e", 0.2172, 0.101, 0.182], ["H", "4e", -0.0057, 0.2456, 0.1203], ["H", "4e", 0.0546, 0.2419, 0.288], ["H", "4e", 0.0668, 0.5691, 0.6838], ["H", "4e", 0.1509, 0.5362, 0.3671], ["H", "4e", 0.1898, 0.0858, 0.4471], ["H", "4e", 0.1914, 0.564, 0.9201], ["H", "4e", 0.2115, 0.5936, 0.1565], ["H", "4e", 0.2824, 0.1078, 0.6732], ["H", "4e", 0.2904, 0.0861, 0.0862], ["H", "4e", 0.3711, 0.0831, 0.2504], ["H", "4e", 0.4481, 0.2143, 0.5983], ["H", "4e", 0.4684, 0.2015, 0.7597], ["N", "4e", 0.1119, 0.5197, 0.1693], ["N", "4e", 0.3492, 0.1942, 0.68], ["Cl", "4e", 0.3535, 0.7319, 0.5634]], "relaxed_in": "r²SCAN+rVV10", "before_relaxation": {"source": "a measured one from the Crystallography Open Database", "space_group": "P2_1/c", "cell": {"a": 5.505, "b": 11.895, "c": 10.41, "beta": 90.67}, "sites": [["C", "4e", 0.0102, 0.0156, 0.1996], ["C", "4e", 0.0698, 0.0081, 0.4374], ["C", "4e", 0.1316, 0.2214, 0.1889], ["C", "4e", 0.2184, 0.1002, 0.1796], ["H", "4e", 0.005, 0.2393, 0.121], ["H", "4e", 0.044, 0.2392, 0.272], ["H", "4e", 0.079, 0.558, 0.682], ["H", "4e", 0.125, 0.5267, 0.365], ["H", "4e", 0.168, 0.0742, 0.4461], ["H", "4e", 0.17, 0.5577, 0.925], ["H", "4e", 0.177, 0.576, 0.162], ["H", "4e", 0.281, 0.127, 0.674], ["H", "4e", 0.283, 0.0882, 0.098], ["H", "4e", 0.346, 0.086, 0.243], ["H", "4e", 0.426, 0.2137, 0.607], ["H", "4e", 0.442, 0.206, 0.748], ["N", "4e", 0.1047, 0.5161, 0.1718], ["N", "4e", 0.3384, 0.1976, 0.6788], ["Cl", "4e", 0.3592, 0.7388, 0.5674]]}}, "notes_on_the_results": {"notes": ["DFT reaches this structure both by itself and after a learned potential has taken the relaxation's first steps. No distortion of lower symmetry was looked for, except any that an order of spins or orbitals brings, so the crystal may be unstable against one.", "Its volume ends 5% smaller than in the measured structure from which it began. The calculation leaves out thermal and zero-point expansion.", "The strongest bonds, judged by their lengths, form separate C₈H₂₄N₄ groups and single Cl atoms, and the shortest contact between those is H–N at 1.74 Å. That joins two of one kind of part, and not parts of different kinds. Between atoms other than H it is N–N at 2.79 Å.", "No moments survive from a start with parallel spins.", "The band gap is direct, at a point near k = (0.5, 0.11, 0). Here k is in the reciprocal axes of the conventional cell."]}, "run_times": {"relaxation_and_ground_state": ["The learned potential PET-MAD, first guess at the structure, which DFT may not use (76 atoms): 37 s on 4 vCPUs (AMD EPYC).", "r²SCAN+rVV10 single point, 2 runs (76 atoms, 16 k-points, spin-polarised): 23 to 30 s each on 16 vCPUs (Intel Xeon).", "r²SCAN+rVV10 relaxation, 4 runs (76 atoms): from 16 s (72 k-points, 2 steps) to 32 s (16 k-points, 12 steps) on 16 vCPUs (Intel Xeon), summing to 90 s.", "r²SCAN+rVV10 single point with band energies, 3 runs (76 atoms, 20 k-points): from 10 s (bands at 10 k-points) to 54 s (bands at 26 k-points) on 16 vCPUs (Intel Xeon), summing to 93 s.", "Together these used 65 vCPU-minutes."]}}